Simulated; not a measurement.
{"formula": "RaPb3F8", "space_group": "I4/mmm", "property": "refractive index and optical absorption", "method": {"name": "r²SCAN with spin–orbit coupling, by independent particles, with the shift that would give HSE06's gap without the coupling, and without excitons, local fields or phonons", "program": "dft", "known_error": "In our tests it missed 15 measured gaps of compounds of Tl, Pb or Bi by 0.4 eV on average, mostly too low, and eight refractive indices were 4% too high."}, "notes": ["Each transition is smeared by 0.1 eV, which limits how well an onset is placed.", "In our tests on five halides of Tl or Pb, HSE06's gap with the coupling was 0.4 to 1.0 eV narrower than the measured one.", "The remaining notes are on the crystal's structure and ground state.", "Nearly all the compounds of Ra from which the hull is built are copies of like elements' compounds, so a missing competing phase is likelier than usual.", "Without spin–orbit coupling, the gap in r²SCAN of a halide of Tl or Pb is typically about 10% too narrow.", "With spin–orbit coupling a gap in r²SCAN is usually too narrow, so it needn't be nearer the real one than the gap without."], "structure": {"cell": {"a": 6.042, "c": 12.045}, "sites": [["Ra", "2a", 0, 0, 0], ["Pb", "2b", 0, 0, 0.5], ["Pb", "4d", 0, 0.5, 0.25], ["F", "16m", 0.2398, 0.2398, 0.3704]], "relaxed_in": "r²SCAN", "starting_structure": "a guess, made by putting other elements into another crystal's structure, with its cell estimated from like compounds, by learned potentials and a fit to DFT's volumes"}, "values": {"refractive_index_at_long_wavelengths": 1.76, "electronic_permittivity": 3.08, "refractive_index_at_589_nm": 1.79, "birefringence_at_long_wavelengths": 0.0, "birefringence_at_589_nm": 0.0, "abbe_number": 34, "onset_of_direct_absorption_at_1_per_μm_eV": 5.56, "onset_above_band_gap_eV": 0.22, "onset_of_direct_absorption_at_10_per_μm_eV": 5.75, "direct_absorption_at_589_nm_per_μm": 0, "efficiency_of_an_ideal_solar_cell_0.5_μm_thick_by_direct_absorption_percent": 0.0}, "ground_state": {"method": "r²SCAN", "program": "dft", "energy_above_hull_meV_per_atom": 12, "magnetic_order": "none"}, "notes_on_the_results": {"notes": ["Every transition is moved up by 0.87 eV, which without the coupling would make the least direct gap 5.86 eV, as in HSE06. The coupling narrows r²SCAN's least direct gap by 0.38 eV, to 4.61 eV, which the shift makes 5.48 eV. It narrows r²SCAN's band gap by 0.38 eV, and the same change turns the 5.72 eV in HSE06 into 5.34 eV.", "The polarisations' onsets lie close together: their spread, from where one reaches 1 per μm to where all do, is 0.01 eV.", "Up to 12 eV, the mean ε₂, smoothed by 0.1 eV, has peaks of 6.4 at 6.2 eV, 4.5 at 8.0 eV, 3.6 at 9.9 eV and 2.0 at 11.6 eV.", "Without the coupling, by the same functional and shift, absorption would reach 1 per μm at 5.95 eV, which is 0.23 eV above its band gap of 5.72 eV; the index at 589 nm would be 1.76; the Abbe number would be 40.2; a film's efficiency would be 0.0%."]}, "run_times": {"this_property": ["r²SCAN single point, 2 runs (12 atoms): 12 s (75 k-points) and 16 s (200 k-points) on 4 vCPUs (Intel Xeon).", "HSE06 single point with band energies (12 atoms, 3×3×3 k-mesh, bands at 6 k-points): 18 s on 16 vCPUs (Intel Xeon).", "r²SCAN+SOC single point with band energies (12 atoms, 75 k-points, with a search for the band edges over many further k-points): 1.8 min on 16 vCPUs (Intel Xeon).", "r²SCAN+SOC single point with independent-particle optics (12 atoms, 5×5×5 k-mesh, 20×20×20 k-mesh for the optics, 98 empty bands): 32 min on 32 vCPUs (Intel Xeon).", "r²SCAN single point with independent-particle optics (12 atoms, 5×5×5 k-mesh, 20×20×20 k-mesh for the optics, 49 empty bands): 4.3 min on 16 vCPUs (Intel Xeon).", "r²SCAN single point with independent-particle optics (12 atoms, 75 k-points, 49 empty bands, k·p interpolation between the k-points): 2.3 min on 4 vCPUs (Intel Xeon).", "Together these used 19 vCPU-hours."]}}